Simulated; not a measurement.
{"formula": "BaY2Se3", "space_group": "P-3m1", "property": "orbital make-up of the electronic states", "method": {"name": "r²SCAN+rVV10, with Löwdin's projections of the states", "program": "our DFT code", "known_error": "In our tests on 61 crystals, our DFT code and VASP agreed within 0.05 eV on a centre and 1 point on a share nine times in ten, but another choice of orbitals often changes a share by 10 to 60% of itself, and typically moves a centre by 0.1 eV, or by 0.3 for an early metal's d and 0.7 for a metal's p."}, "notes": ["Our DFT code projects the states on free atoms' orbitals, made orthogonal by Löwdin's method, and our own script averages over energy, so counts and shares are approximate.", "A shell's centre is the mean energy of the middle 80% of its filled states, over all its element's atoms, and its marks are the means around their 10% and 90% points. Its count includes its share of the bonds, so a formally empty shell has one too.", "Energies are from the Fermi level, and states are counted down to −17 eV. A shell may have gaps between its marks, so its centre is a mean and needn't be a level. Weight in a distant band can pull a mark far out, and the centre too.", "Densities of states are of both spins, and are converged to about 5%, except beside narrow peaks and in dips. Those at the Fermi level are averaged over about 0.1 eV, so beside a steep edge they take in its tail.", "The rest of the states lies in shells that aren't named, such as most elements' outer s, or in no orbital, as between the atoms. Most metals' empty p shells aren't projected on, so their neighbours' counts and shares take in part of that weight.", "The empty d shell of Ba is projected on for the shares, and not for the counts.", "The d shells of Ba and Y are wide enough to take in part of the neighbours' states, so their weight in the filled states and at the Fermi level can be too high.", "These states are calculated without spin–orbit coupling, which would split Ba 5p and Se 4p."], "values": {"filled_shells": {"Ba 5p": {"electrons_per_atom": 6.0, "centre_eV": -14.56, "lower_mark_eV": -15.5, "upper_mark_eV": -13.5}, "Y 4d": {"electrons_per_atom": 2.1, "centre_eV": null, "lower_mark_eV": null, "upper_mark_eV": -0.3}, "Se 4p": {"electrons_per_atom": 4.8, "centre_eV": -4.7, "lower_mark_eV": -6.0, "upper_mark_eV": -3.8}}, "states_at_the_fermi_level_per_eV_per_atom": 0.39, "mean_states_per_eV_per_atom_in_ranges_from_the_fermi_level": {"−1.5 to 0 eV": 0.22, "−0.3 to 0 eV": 0.36, "0 to 0.3 eV": 0.49, "0 to 1.5 eV": 0.61}, "shares_at_the_fermi_level_percent": {"Y 4d": 60, "Ba 5d": 26, "Se 4p": 8, "the rest": 7}, "states_at_the_fermi_level_per_eV_per_atom_of_its_element": {"Ba 5d": 0.61, "Y 4d": 0.7, "Se 4p": 0.059}}, "structure": {"cell": {"a": 4.183, "c": 10.638}, "sites": [["Ba", "1a", 0, 0, 0], ["Y", "2d", "1/3", "2/3", 0.3501], ["Se", "1b", 0, 0, 0.5], ["Se", "2d", "1/3", "2/3", 0.8002]], "relaxed_in": "r²SCAN+rVV10", "starting_structure": "a calculated one from the Open Quantum Materials Database"}, "ground_state": {"method": "r²SCAN+rVV10", "program": "our DFT code", "energy_above_hull_meV_per_atom": 10, "magnetic_order": "none"}, "notes_on_the_results": {"notes": ["Part of Y 4d lies far down, among the s bands, which pull its lower mark down to −11.1 eV, and can pull its centre too, which comes out at −3.88 eV, so neither is given as a value.", "Within 1.5 eV of the Fermi level the density of states, per eV and atom and averaged over about 0.1 eV, is highest (0.96) at the upper end of that range. Within 1.5 eV of the Fermi level it is lowest (0.037) at the lower end of that range."]}, "run_times": {"this_property": ["Our DFT code, r²SCAN+rVV10 single point with density of states, 2 runs (6 atoms, 400 k-points, 2,268-point k-mesh for the density of states): 13 to 16 s each on 16 vCPUs (AMD EPYC).", "Of these, the runs added for the analysis of the shells (methods run: r²SCAN+rVV10) used 4.3 vCPU-minutes.", "Of these, the runs added for the analysis of the Fermi level (methods run: r²SCAN+rVV10) used 3.5 vCPU-minutes.", "A calculation may also rest on runs that weren't added for it."]}}